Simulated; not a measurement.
{"formula": "GeS", "space_group": "Pnma", "property": "point defect", "of": {"defect": "interstitial Ge"}, "method": {"name": "HSE06 supercell at one k-point, with the atoms held where r²SCAN+rVV10 left them after a search in PBEsol, and corrected for its size", "program": "VASP 6.6.1, with our DFT code for the band gap and the permittivities, and pydefect 0.10.1 for the correction", "known_error": "This sort of defect wasn't checked systematically, but donors' levels deeper than 0.1 eV were 0.3 eV from measured ones on average, and anion vacancies' 0.5 eV."}, "notes": ["Charges from +4 to 0 were calculated, in a supercell of 48 atoms whose images lie 9.6 Å apart. There, at one mean-value k-point, away from Γ, VASP relaxed 23 defect structures with PBEsol, and then, with r²SCAN+rVV10, the best at each charge that the defect held. A relaxation stops, often at its first step in the second functional, once it is predicted to gain under 4 meV more in the first or 8 meV in the second, and that gain is counted. One that runs out of steps may have up to 50 meV left. The size correction (after Kumagai and Oba) uses a static permittivity of 16 to 20 by axis.", "Only the nearest neighbours are listed, so longer bonds may be left out.", "The remaining notes are on the crystal's structure and ground state.", "The gap in r²SCAN+rVV10 is typically 20 to 30% too narrow, by our tests."], "caution": "Some of these results are doubtful; see the notes after them.", "structure": {"cell": {"a": 10.573, "b": 3.605, "c": 4.424}, "sites": [["Ge", "4c", 0.1244, 0.25, 0.1302], ["S", "4c", 0.3476, 0.25, 0.9902]], "relaxed_in": "r²SCAN+rVV10", "starting_structure": "a measured one from the Crystallography Open Database"}, "values": {"host_band_gap_eV": 1.69, "stable_charges": [4, 2, 0], "further_charges_may_be_stable": true, "transition_levels": [{"charges": "+4/+2", "above_valence_band_eV": 0.06, "below_conduction_band_eV": 1.63}, {"charges": "+2/0", "above_valence_band_eV": 0.74, "below_conduction_band_eV": 0.95}]}, "ground_state": {"method": "r²SCAN+rVV10", "program": "our DFT code", "energy_above_hull_meV_per_atom": 20, "magnetic_order": "none"}, "notes_on_the_results": {"notes": ["VASP then ran HSE06 on five of the defect's structures and on the perfect cell, with the atoms held. Those are the states that were stable in r²SCAN or might become so, and the hybrid hasn't tested any other charge. The valence-band top is the perfect cell's highest level, moved by r²SCAN's step from its k-point to the true top, and the gap of 1.7 eV is HSE06's by our DFT code.", "As the Fermi level rises through the gap, the defect's charge goes from +4 to +2, then 0. (+4/+2) lies 0.06 eV above the valence-band top and 1.63 eV below the conduction-band bottom. It takes more than one electron at once (negative U), and there the charge +3 lies 0.19 eV higher. (+2/0) lies 0.74 eV above the valence-band top and 0.95 eV below the conduction-band bottom. It takes more than one electron at once (negative U), and there the charge +1 lies 0.11 eV higher. No negative state was found to be stable in the gap.", "Counting from the valence-band top, the study from r²SCAN+rVV10's energies, in the same gap, has (+2/0) at 0.68 eV.", "At a charge of +2, it has 3 S at 2.29 to 2.54 Å, and 3 Ge atoms have moved 1.0 Å away from it. At a charge of 0, it has 2 S at 2.50 to 2.62 Å and 3 Ge at 2.53 to 2.85 Å, and one Ge atom has moved 1.1 Å away from it. At a charge of +4, it has 4 S at 2.22 to 2.27 Å, and 2 Ge atoms have moved 1.1 to 1.3 Å away from it.", "No run was made at a negative charge, since the search stops where PBEsol shows no level of the defect's own for more electrons, so such a state isn't ruled out. That near the valence-band top, and at so high a charge, (+4/+2) may not lie in the gap at all, given the error of the correction for the cell's size. Not every starting structure settled in the search for a distortion that traps an electron at a charge of +4, so a lower state at a charge of +3 may have been missed."]}, "run_times": {"this_property": ["Our DFT code, r²SCAN single point, 2 runs (8 atoms): 4 s (60 k-points) and 7 s (240 k-points) on 4 vCPUs (AMD EPYC).", "Our DFT code, r²SCAN single point with band energies, 3 runs (8 atoms): from 4 s (60 k-points, bands at 14 k-points) to 10 s (60 k-points, bands at 100 k-points) on 4 vCPUs (AMD EPYC), summing to 21 s.", "Our DFT code, HSE06 single point with band energies (8 atoms, 96 k-points, bands at 3 k-points): 56 s on 16 vCPUs (AMD EPYC).", "Our DFT code, r²SCAN DFPT Γ-point phonons, permittivity and Born charges with their ground state (8 atoms, 120 k-points, 576-point k-mesh for the density and further k-points of its own for the field's response): 55 s on 16 vCPUs (AMD EPYC).", "pydefect, finite-size charge corrections, 30 runs: 2 to 4 s each on 4 vCPUs, summing to 67 s.", "Its runs, timed or not, include those on the perfect crystal, and the semilocal search for the defect's structures."]}}